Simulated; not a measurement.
{"formula": "Y2NiAs2", "space_group": "P6_3/mmc", "property": "surface energy and work function", "of": {"face": "(1 0 -1 0)", "termination": "As (out of Y2As), with 2 Y (out of Y2As) at 1.18 Å and Ni2As2 at 2.35 Å beneath it as cut"}, "method": {"name": "r²SCAN on a slab", "program": "dft", "known_error": "In our r²SCAN tests, work functions were 0.2 eV too low on average and up to 0.7 (37 faces of 16 crystals), and five elements' mean surface energies within 21% of measurement; compounds' are untested."}, "notes": ["The slab has no spin, so any moment that Ni would take up at the face is left out.", "The surface stress is rough: in our test on one face of a metal, it went from 0.8 to 1.9 N/m with the mesh and the thickness.", "The cut isn't flat, but goes round some atoms.", "The cut breaks 13.7 Y–As (2.89 to 3.03 Å), 6.8 Ni–As (2.36 Å) and 6.8 Y–Ni (3.03 Å) bonds per nm², for the two new faces together.", "The slab is bare and stoichiometric. A learned potential (PET-OMat) chose its cut and starting positions, from which r²SCAN relaxed it. A reconstruction may have been missed, and no other thickness was tried."], "caution": "Some of these results are doubtful; see the notes after them.", "structure": {"cell": {"a": 4.079, "c": 14.317}, "sites": [["Y", "4f", "1/3", "2/3", 0.6173], ["Ni", "2b", 0, 0, 0.25], ["As", "2a", 0, 0, 0], ["As", "2c", "1/3", "2/3", 0.25]], "relaxed_in": "r²SCAN", "starting_structure": "a calculated one from the Open Quantum Materials Database", "slab": {"atoms": 60, "thickness_A": 10.6, "surface_cell": {"a": 8.16, "b": 14.32, "gamma": 90.0}}}, "values": {"surface_energy_J_per_m2": 1.32, "work_function_eV": 3.84, "tensile_surface_stress_averaged_over_directions_N_per_m": 0.6, "outer_atoms_move_out_from_slab_middle_A": {"As": -0.16}}, "ground_state": {"method": "r²SCAN", "program": "dft", "energy_above_hull_meV_per_atom": 36, "magnetic_order": "none"}, "notes_on_the_results": {"notes": ["Relaxing forms new Ni–As bonds of 2.41 Å in place of severed ones, and doubles the face's cell.", "It moves Ni atoms by up to 1.0 Å, so the values are of a face that has rearranged, and may no longer end as it was cut."]}, "run_times": {"this_property": ["The learned potential PET-OMat, first guess at the structure, which DFT may not use (10 atoms): 11 s on 4 vCPUs (AMD EPYC).", "The learned potential PET-OMat, screening and relaxations of candidate slabs, 3 runs (at most 112 atoms): from 26 s (1 face) to 2.8 min (14 faces) on 16 vCPUs, summing to 4.1 min.", "r²SCAN relaxation in a fixed cell, 5 runs (cell with vacuum): from 10 s (10 atoms, 81 k-points, 4 steps) to 1.8 min (60 atoms, 15 k-points, 6 steps) on 16 vCPUs, summing to 5.0 min.", "r²SCAN single point, 7 runs: from 16 s (20 atoms, 112 k-points, cell with vacuum) to 1.8 min (60 atoms, 28 k-points, cell with vacuum) on 16 vCPUs, summing to 6.4 min.", "r²SCAN single point, 2 runs (10 atoms): 11 s (980 k-points) and 14 s (196 k-points, cell with vacuum) on 4 vCPUs (AMD EPYC).", "Together these used 4.2 vCPU-hours.", "These runs were for 5 cuts of its faces together."]}}